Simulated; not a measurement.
{"formula": "RbYVBr6", "space_group": "P-31c", "property": "relaxed structure and formation energy", "method": {"name": "r²SCAN+U+rVV10 (U = 1 eV on V)", "program": "dft", "known_error": "On oxides and halides with a U in our tests, it missed measured formation enthalpies by 0.03 eV per atom and volumes by 2% on average. Its competing phases and elements may have used any of our builds. Put on one zero, their energies agreed within 0.13 meV per atom in nine of ten, but about one magnetic run in fifty ended in another state."}, "notes": ["A learned potential took the relaxation's first steps, and DFT finished it. No distortion of lower symmetry was looked for, except any that an order of spins or orbitals brings, so the crystal may be unstable against one.", "The hull is built from a list of measured and predicted phases of these elements, in the same method. Most of those were relaxed by a learned potential and then loosely by DFT, which in a few left the potential's cell as it was.", "The energies of the metals with a U, and of O₂, F₂ and Cl₂, each have a shift that is fitted to measured formation enthalpies.", "Our list of phases has no other structure of this formula, so none was compared.", "In our tests on five chlorides and bromides, the gap in r²SCAN with a U was up to 1.5 eV too narrow.", "r²SCAN+U+rVV10 can choose the wrong magnetic order, or give one to a crystal that really has none."], "caution": "Some of these results are doubtful; see the notes after them.", "structure": {"cell": {"a": 6.994, "c": 15.028}, "sites": [["Rb", "2b", 0, 0, 0], ["Y", "2c", "1/3", "2/3", 0.25], ["V", "2d", "2/3", "1/3", 0.25], ["Br", "12i", 0.0145, 0.3726, 0.6455]], "relaxed_in": "r²SCAN+U+rVV10 (U = 1 eV on V)", "before_relaxation": {"source": "a calculated one from the Alexandria database", "space_group": "P-31c", "cell": {"a": 7.055, "c": 15.687}, "sites": [["Rb", "2b", 0, 0, 0], ["Y", "2c", "1/3", "2/3", 0.25], ["V", "2d", "2/3", "1/3", 0.25], ["Br", "12i", 0.0172, 0.3753, 0.6499]]}}, "values": {"formation_energy_eV_per_atom": -1.787, "energy_above_hull_meV_per_atom": 36, "band_gap_eV": 3.17, "gap_is_direct": true, "least_direct_gap_eV": 3.17, "density_g_per_cm3": 3.68, "volume_Å3_per_atom": 35.37, "magnetic_order": "ferromagnetic", "kind_of_order_is_decided_in_this_method": false, "net_moment_μB_per_formula_unit": 3.0, "dimensions_of_bonding": 3, "is_polar": false, "nearest_neighbours_Å": {"V–Br": 2.66, "Y–Br": 2.79, "Rb–Br": 3.36}, "neighbours": {"Rb": "6 Br at 3.36 Å [RbBr₆ octahedron, angles 82 to 98°]", "Y": "6 Br at 2.79 Å [YBr₆ octahedron, angles 82 to 96°]", "V": "6 Br at 2.66 Å [VBr₆ octahedron, angles 87 to 96°]", "Br": "1 V at 2.66 Å, 1 Y at 2.79 Å and 1 Rb at 3.36 Å"}, "lowest_mixture_of_other_formulas": [{"formula": "RbY2Br7", "space_group": "Pnma", "share_of_atoms": 0.37, "formation_energy_eV_per_atom": -2.134, "structure_is_by_analogy": true}, {"formula": "VBr2", "space_group": "P-3m1", "share_of_atoms": 0.333, "formation_energy_eV_per_atom": -1.209, "structure_is_from": "the Materials Project"}, {"formula": "Rb2YBr5", "space_group": "Pnma", "share_of_atoms": 0.296, "formation_energy_eV_per_atom": -2.122, "structure_is_by_analogy": true}], "energy_above_that_mixture_meV_per_atom": 36}, "notes_on_the_results": {"notes": ["The lowest orders that were compared lie within 1 meV per magnetic atom of each other, so in this method the crystal would order only below about 10 K, if at all, unless other pairs of spins couple more strongly.", "Through its 6 Br, Y shares edges with 3 V. Through its 6 Br, V shares edges with 3 Y. That count leaves out Rb.", "The formation energy is relative to bcc Rb, hcp Y (ferromagnetic in r²SCAN+rVV10, unlike the real metal; the moments lower that metal by about 40 meV per Y atom), V's fitted energy and solid Br₂.", "The magnetic order is undecided, since the lowest states are too close to rank with confidence.", "Occupations of the d shells' natural orbitals, out of 1 for each spin, with U = 1 eV on V: V, majority 0.99 × 3, 0.16 × 2 and minority 0.13 × 2, 0.03 × 3.", "The band gap is direct, at M. Both edges of the gap belong to the majority spin. The conduction bands are as low at K, to within 0.01 eV."]}, "run_times": {"relaxation_and_ground_state": ["The learned potential PET-OMat, first guess at the structure, which DFT may not use (18 atoms): 8 s on 4 vCPUs (AMD EPYC).", "r²SCAN+U+rVV10 single point, 7 runs (spin-polarised): from 8 s (18 atoms, 32 k-points, light settings) to 39 s (36 atoms, 16 k-points, light settings) on 16 vCPUs, summing to 2.2 min.", "r²SCAN+U+rVV10 relaxation, 3 runs (18 atoms, spin-polarised): from 16 s (75 k-points, 2 steps) to 36 s (32 k-points, 7 steps) on 16 vCPUs (Intel Xeon), summing to 83 s.", "r²SCAN+U+rVV10 single point (18 atoms, 32 k-points, light settings): 24 s on 4 vCPUs (AMD EPYC).", "r²SCAN+U+rVV10 single point with band energies, 2 runs (18 atoms, 75 k-points, spin-polarised): 25 s (bands at 25 k-points) and 39 s (bands at 30 k-points) on 16 vCPUs (Intel Xeon).", "Together these used 77 vCPU-minutes."]}}